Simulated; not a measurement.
{"material": "amorphous Fe₅₄Co₂₄B₂₂", "nominal_atomic_percent": {"B": 22.0, "Co": 24.0, "Fe": 54.0}, "how_its_cells_were_made": "The learned potential PET-OMat-S 1.0 cooled 4 melts of about 100 atoms (starting temperature 2600 to 2800 K) at 71 to 77 K/ps, with its pressure corrected to DFT's, to 45% of their starting temperature, and then to 300 K in a few ps. VASP, in r²SCAN at one k-point, with collinear spin from a ferromagnetic start, then relaxed each glass's atoms and volume at 0 K. So fast a quench leaves more disorder than a real glass has, and the composition may really crystallise or unmix.", "cell": "Number 2 of 4. One cell's values scatter about the glass's.", "atoms_in_the_cell": {"B": 22, "Co": 24, "Fe": 54}, "structure": {"method": "A learned potential's quench, relaxed in r²SCAN by VASP.", "cubic_cell_side_angstrom": 10.08, "positions_angstrom": {"B": [[9.45, 6.1, 5.88], [6.32, 1.54, 5.47], [0.6, 3.78, 7.53], [3.61, 3.04, 9.47], [1.78, 7.43, 1.48], [5.53, 2.3, 4.18], [2.2, 6.9, 5.57], [0.5, 8.67, 9.01], [4.39, 4.42, 8.65], [2.55, 1.28, 4.63], [5.84, 1.31, 7.13], [2.22, 8.69, 2.62], [9.06, 6.98, 4.41], [2.26, 4.46, 3.32], [7.34, 7.28, 4.16], [7.74, 8.74, 7.73], [6.82, 5.69, 6.87], [7.77, 7.65, 0.8], [9.69, 2.52, 4.31], [4.88, 0.24, 9.95], [6.07, 6.48, 5.47], [1.2, 1.56, 1.12]], "Co": [[2.72, 3.22, 1.41], [9.13, 4.07, 2.84], [0.12, 3.35, 0.87], [1.96, 7.36, 9.53], [4.97, 0.22, 1.9], [7.05, 9.86, 6.23], [3.21, 1.19, 0.35], [4.97, 4.18, 0.52], [8.54, 1.33, 5.5], [9.53, 1.17, 10.06], [4.96, 5.05, 6.88], [4.21, 4.79, 2.66], [3.11, 6.3, 7.59], [8.54, 5.2, 0.43], [4.76, 6.46, 9.21], [3.79, 6.66, 1.31], [2.79, 3.75, 7.53], [6.69, 8.4, 2.47], [0.56, 5.17, 9.09], [4.14, 7.27, 5.46], [0.38, 7.84, 2.98], [5.6, 6.42, 3.43], [4.27, 8.43, 3.01], [4.37, 9.72, 6.44]], "Fe": [[0.53, 0.55, 4.69], [6.94, 0.62, 3.45], [7.42, 7.0, 8.89], [8.96, 3.28, 8.83], [0.44, 7.91, 5.45], [0.94, 9.45, 1.03], [5.44, 2.46, 2.12], [3.58, 2.83, 3.73], [3.14, 4.99, 5.23], [5.69, 7.67, 7.29], [4.52, 0.53, 4.25], [3.85, 8.82, 8.58], [7.54, 2.9, 4.1], [8.77, 9.21, 1.89], [6.78, 4.5, 2.47], [2.51, 9.06, 4.68], [9.22, 1.4, 2.52], [1.51, 2.68, 9.19], [7.03, 3.27, 6.81], [2.21, 0.76, 6.62], [7.67, 2.89, 0.92], [5.76, 8.41, 0.26], [2.73, 5.01, 9.89], [5.54, 4.32, 4.71], [8.41, 6.48, 2.49], [0.09, 1.81, 7.25], [2.51, 0.66, 2.62], [7.92, 1.17, 8.18], [7.79, 5.29, 4.82], [1.13, 5.4, 1.67], [6.23, 6.2, 1.02], [6.08, 9.84, 8.45], [3.3, 8.92, 0.77], [1.56, 0.26, 8.92], [1.98, 8.37, 7.18], [5.89, 8.62, 4.75], [3.93, 1.36, 8.21], [7.01, 0.55, 0.75], [2.59, 6.68, 3.46], [8.57, 9.1, 4.38], [5.84, 2.29, 9.28], [1.14, 2.74, 3.04], [7.9, 7.41, 6.2], [9.4, 3.81, 5.81], [0.6, 5.46, 4.23], [8.6, 9.12, 9.52], [1.61, 3.1, 5.43], [1.11, 5.56, 6.7], [9.86, 7.23, 0.47], [9.72, 7.24, 7.92], [4.23, 2.46, 6.05], [9.64, 9.58, 7.07], [8.65, 5.2, 7.56], [6.6, 4.67, 8.89]]}}, "density": {"method": "The volume that VASP's r²SCAN gave after the learned potential's quench.", "known_error": "Against 31 measured amorphous metals it was 3% high on average, and its root-mean-square error in a change was 9%.", "g_per_cm3": 7.57}}